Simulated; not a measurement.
{"formula": "Mn3Cr(PO4)4", "space_group": "Pm", "property": "magnetic ground state among collinear orders", "method": {"name": "r²SCAN+U (U = 1.7 eV on Mn and 1 eV on Cr)", "program": "dft", "known_error": "On oxides and halides with a U in our tests, it told rightly whether a magnet has a net moment or is an antiferromagnet in 158 of 184, missed measured ordered moments by 0.3 μB on average, and gave an order to 10 of 11 that really have none. Its competing phases and elements may have used one too. Put on one zero, their energies agreed within 0.13 meV per atom in nine of ten, but about one magnetic run in fifty ended in another state."}, "notes": ["The moments are spins alone, and a site's is that within a sphere whose radius is about 0.4 of its atom's shortest bond.", "A label such as Mn1 counts that element's sites, in the structure's order.", "In our tests on oxides, the gap in r²SCAN with a U missed measured ones by 0.5 eV on average, and was about as often too wide as too narrow."], "caution": "Some of these results are doubtful; see the notes after them.", "values": {"magnetic_order": "ferrimagnetic", "kind_of_order_is_decided_in_this_method": true, "net_moment_μB_per_formula_unit": 1.0, "magnetisation_T": 0.043, "site_moments_μB": {"Mn1": 3.3, "Mn2": 3.27, "Mn3": -3.3, "Cr": -2.39}, "list_of_orders": [{"order": "the ground state's order (spins opposed in all of the Cr–Mn2 pairs at 3.74 Å, all of the Mn1–Mn3 pairs at 3.83 Å, none of the Mn1–Mn2 pairs at 5.03 Å and none of the Cr–Mn3 pairs at 5.10 Å)", "energy_meV_per_magnetic_atom": -7.5}, {"order": "spins opposed in all of the Cr–Mn2 pairs at 3.74 Å, all of the Mn1–Mn3 pairs at 3.83 Å, none of the Mn1–Mn2 pairs at 5.03 Å and all of the Cr–Mn3 pairs at 5.10 Å", "energy_meV_per_magnetic_atom": -6.6}, {"order": "spins opposed in all of the Cr–Mn2 pairs at 3.74 Å, all of the Mn1–Mn3 pairs at 3.83 Å, all of the Mn1–Mn2 pairs at 5.03 Å and none of the Cr–Mn3 pairs at 5.10 Å", "energy_meV_per_magnetic_atom": -6.3}, {"order": "Cr opposed to Mn (spins opposed in all of the Cr–Mn2 pairs at 3.74 Å, none of the Mn1–Mn3 pairs at 3.83 Å, none of the Mn1–Mn2 pairs at 5.03 Å and all of the Cr–Mn3 pairs at 5.10 Å)", "energy_meV_per_magnetic_atom": -0.2}, {"order": "parallel spins", "energy_meV_per_magnetic_atom": 0}]}, "structure": {"cell": {"a": 4.769, "b": 5.852, "c": 9.665, "beta": 90.91}, "sites": [["Mn", "1a", 0, 0, 0], ["Mn", "1a", 0.338, 0, 0.4948], ["Mn", "1b", 0.4971, 0.5, 0.9334], ["Cr", "1b", 0.8627, 0.5, 0.441], ["P", "1a", 0.5194, 0, 0.8108], ["P", "1a", 0.8077, 0, 0.3094], ["P", "1b", 0.0307, 0.5, 0.1226], ["P", "1b", 0.3088, 0.5, 0.6231], ["O", "1a", 0.1268, 0, 0.3333], ["O", "1a", 0.2041, 0, 0.8362], ["O", "1a", 0.5638, 0, 0.6543], ["O", "1a", 0.7589, 0, 0.153], ["O", "1b", 0.0867, 0.5, 0.2772], ["O", "1b", 0.2509, 0.5, 0.7773], ["O", "1b", 0.6198, 0.5, 0.5995], ["O", "1b", 0.7131, 0.5, 0.0955], ["O", "2c", 0.1753, 0.2952, 0.0507], ["O", "2c", 0.1502, 0.2985, 0.5479], ["O", "2c", 0.6703, 0.2051, 0.8799], ["O", "2c", 0.6654, 0.2077, 0.3801]], "relaxed_in": "r²SCAN+U (U = 1.7 eV on Mn and 1 eV on Cr)", "starting_structure": "a calculated one from the Materials Project"}, "ground_state": {"method": "r²SCAN+U", "program": "dft", "energy_above_hull_meV_per_atom": 23}, "notes_on_the_results": {"notes": ["By their coarse meshes of k-points, the list's energies can be several meV off.", "Spins are opposed in all of the Cr–Mn2 pairs at 3.73 Å and in all of the Mn1–Mn3 pairs at 3.83 Å.", "This is the lowest state found from 36 collinear starts. The list's distances and energies, per Mn or Cr atom, are from rougher runs with fewer k-points, on the structure relaxed from parallel spins. With the two compared states relaxed and with the full k-points, this state lies 7.8 meV per Mn or Cr atom below parallel spins. In rougher runs, whose k-points may differ, another magnetic order has nearly the lowest one's energy, and a gap in r²SCAN+U that is about 0.4 eV narrower. The list leaves out further states, from −5.5 up.", "The electrons with a U may settle in several states, and this is the lowest that a search found in this cell."]}}